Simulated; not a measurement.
{"formula": "CsAsSe2", "space_group": "Pbca", "property": "point defect", "of": {"defect": "Br on Se's site", "site": ["Se", "8c", 0.1353, 0.029, 0.4184]}, "method": {"name": "HSE06 supercell at one k-point, with the atoms held where r²SCAN+rVV10 left them after a search in PBEsol, and corrected for its size", "program": "VASP 6.6.1, with our DFT code for the band gap and the permittivities, and pydefect 0.10.1 for the correction"}, "notes": ["Charges from +1 to −1 were calculated, in a supercell of 64 atoms whose images lie 11.8 Å apart. There, at one mean-value k-point, away from Γ, VASP relaxed twelve defect structures with PBEsol, and then, with r²SCAN+rVV10, the best at each charge that the defect held. A relaxation stops, often at its first step in the second functional, once it is predicted to gain under 4 meV more in the first or 8 meV in the second, and that gain is counted. One that runs out of steps may have up to 50 meV left. The size correction (after Kumagai and Oba) uses a static permittivity of 6.9 to 9.1 by axis. Of two sites it is on the one that is lowest at a charge of +1, by 0.43 eV in PBEsol. Its other charges were started only there, and on another site its levels may differ.", "Only the nearest neighbours are listed, so longer bonds may be left out.", "The remaining notes are on the crystal's structure and ground state.", "A real form can lie above another if it is made at high pressure or temperature. DFT can also misrank two forms, as r²SCAN puts rutile above anatase, and hcp Co above bcc.", "The gap in r²SCAN+rVV10 is typically 20 to 30% too narrow, by our tests."], "values": {"host_band_gap_eV": 2.0, "stable_charges": [1, 0, -1], "transition_levels": [{"charges": "+1/0", "above_valence_band_eV": 0.91, "below_conduction_band_eV": 1.09}, {"charges": "0/-1", "above_valence_band_eV": 1.31, "below_conduction_band_eV": 0.69}]}, "structure": {"cell": {"a": 6.806, "b": 9.651, "c": 16.533}, "sites": [["Cs", "8c", 0.1352, 0.1953, 0.0767], ["As", "8c", 0.2379, 0.0294, 0.2847], ["Se", "8c", 0.0155, 0.6323, 0.7153], ["Se", "8c", 0.1353, 0.029, 0.4184]], "relaxed_in": "r²SCAN+rVV10", "starting_structure": "a measured one from the Crystallography Open Database"}, "ground_state": {"method": "r²SCAN+rVV10", "program": "our DFT code", "energy_above_hull_meV_per_atom": 7, "magnetic_order": "none"}, "notes_on_the_results": {"notes": ["VASP then ran HSE06 on three of the defect's structures and on the perfect cell, with the atoms held. Those are the states that were stable in r²SCAN or might become so, and the hybrid hasn't tested any other charge. The valence-band top is the perfect cell's highest level, moved by r²SCAN's step from its k-point to the true top, and the gap of 2.0 eV is HSE06's by our DFT code.", "As the Fermi level rises through the gap, the defect's charge goes from +1 to 0, then −1. (+1/0) lies 0.91 eV above the valence-band top and 1.09 eV below the conduction-band bottom. (0/−1) lies 1.31 eV above the valence-band top and 0.69 eV below the conduction-band bottom.", "Counting from the valence-band top, the study from r²SCAN+rVV10's energies, in the same gap, has (+1/0) at 0.79 eV; (0/−1) at 1.24 eV.", "At a charge of +1, it has 1 As at 2.50 Å, where Se had 1 As at 2.32 Å. At a charge of 0, with one unpaired electron and 64% of the atoms' spin on one As, it has 1 As at 3.03 Å, 1 Se at 3.33 Å and 5 Cs at 3.52 to 3.82 Å, where Se had 1 As at 2.32 Å, 1 Se at 3.32 Å and 4 Cs at 3.71 to 3.76 Å, and lies 0.4 Å off the site. At a charge of −1, it has 1 As at 3.03 Å, 5 Cs at 3.36 to 4.01 Å and 1 Se at 3.36 Å, where Se had 1 As at 2.32 Å, 1 Se at 3.32 Å and 2 Cs at 3.71 to 3.76 Å, and lies 0.7 Å off the site, and one Se atom has moved 0.9 Å away from the defect's site.", "The remaining notes are on the crystal's structure and ground state.", "The crystal lies 7 meV per atom above another structure of this formula, a measured one (COD 2208447) in space group P2_1/c."], "on_the_method": {"known_error": "Twenty donors' levels were 0.13 eV from measured ones on average, but the eight deeper than 0.1 eV were 0.3 off and the worst 1.2."}}, "run_times": {"this_property": ["Our DFT code, r²SCAN single point (32 atoms, 12 k-points): 24 s on 4 vCPUs (AMD EPYC).", "Our DFT code, r²SCAN single point (32 atoms, 40 k-points): 21 s on 16 vCPUs (AMD EPYC).", "Our DFT code, r²SCAN single point with band energies, 3 runs (32 atoms): from 23 s (12 k-points, bands at 18 k-points) to 31 s (12 k-points, bands at 39 k-points) on 16 vCPUs, summing to 80 s.", "Our DFT code, HSE06 single point with band energies (32 atoms, 6 k-points, bands at 2 k-points): 4.2 min on 32 vCPUs (Intel Xeon).", "Our DFT code, r²SCAN DFPT Γ-point phonons, permittivity and Born charges with their ground state (32 atoms, 18 k-points, further k-points of its own for the field's response): 8.1 min on 16 vCPUs (Intel Xeon).", "pydefect, finite-size charge corrections, 13 runs: 2 to 4 s each on 4 vCPUs (AMD EPYC), summing to 38 s.", "Its runs, timed or not, include those on the perfect crystal, and the semilocal search for the defect's structures."]}}